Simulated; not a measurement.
{"formula": "YSi2", "space_group": "I4_1/amd", "property": "core-level binding energy in X-ray photoemission", "of": {"line": "Y 3d5/2"}, "method": {"name": "HSE06 without the valence electrons' spin–orbit coupling, with a core electron lifted to the Fermi level on one atom in a supercell of 54 atoms, and the valence electrons relaxed (ΔSCF)", "program": "dft", "known_error": "In our tests without moments, this calculation in HSE06 put 15 measured lines of elements past Ti too low by 0.4 to 2.8 eV, so only differences between one element's crystals should be set against measurements."}, "notes": ["The energies are the calculation's own, with no measured line to set their scale. In the supercell, the DFT code's search for a lower state of the electrons was off. Satellites, vibrations and surfaces are left out."], "caution": "The crystal's structure or ground state is in some doubt; see the notes after the results.", "values": {"binding_energy_from_the_fermi_level_eV": 155.46, "counted_from": "the Fermi level"}, "structure": {"origin_choice": 2, "cell": {"a": 4.01, "c": 14.326}, "sites": [["Y", "4a", 0, 0.75, 0.125], ["Si", "8e", 0, 0.25, 0.2922]], "relaxed_in": "r²SCAN", "starting_structure": "a calculated one from the Materials Project"}, "ground_state": {"method": "r²SCAN", "program": "dft", "energy_above_hull_meV_per_atom": 78, "magnetic_order": "none"}, "notes_on_the_results": {"notes": ["The same calculation in plain r²SCAN gives 156.80 eV. Part of that difference is the core's own, and alike in all of the element's crystals.", "The remaining notes are on the crystal's structure and ground state.", "Learned potentials relaxed some other structures of this formula and put them higher, and DFT didn't calculate them, so one may still be lower."]}, "run_times": {"this_property": ["HSE06 single point (6 atoms, 243 k-points): 24 s on 16 vCPUs (AMD EPYC).", "HSE06 ΔSCF core-level binding energy from a ground state and a spin-polarised core-hole run (54 atoms, 3×3×3 k-mesh): 14 min on 32 vCPUs (AMD EPYC).", "r²SCAN single point (6 atoms, 243 k-points): 3 s on 4 vCPUs (Intel Xeon).", "r²SCAN ΔSCF core-level binding energy from a ground state and a spin-polarised core-hole run (54 atoms, 3×3×3 k-mesh): 1.9 min on 16 vCPUs (Intel Xeon).", "Together these used 8.3 vCPU-hours."]}}